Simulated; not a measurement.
{"series": "Ga adatoms on metals' fcc (100) faces", "what_changes": "the substrate's metal", "about": "These values are gathered from the members' own records, and the series may have further members that aren't given here. A pair of members is compared in the methods that have both. The methods disagree on it if two put it in opposite orders, each by more than any stated margin, and it's otherwise too close to tell if one is within that margin. Signs are counted likewise. A percentage is null where the mean size is within the margin. Agreement between methods doesn't show that they're right.", "quantities": [{"quantity": "barrier for hopping, in the easiest direction, in eV", "methods_and_checks": ["Plane-wave PAW in the DFT code. Sites and paths were searched on a learned potential that was corrected to each member's first method, and were converged in every semilocal one, while any hybrid's values are single points. A barrier for hopping is the highest saddle on the lowest route that was found from the adatom's lowest site to a copy of it, less that site's energy. On flat faces, mostly of metals, r²SCAN+rVV10's barriers have a median error of 26% against 87 measurements, which misses our mark of 20%."], "members": [{"member": "Al(100)", "r²SCAN+rVV10": 0.516, "PBEsol": 0.508, "RPBE": 0.368}, {"member": "Ni(100)", "RPBE": 0.416, "r²SCAN+rVV10": 0.561}, {"member": "Cu(100)", "r²SCAN+rVV10": 0.465, "PBEsol": 0.454, "RPBE": 0.323}, {"member": "Pd(100)", "note": "Its own record lists a doubt.", "PBEsol": 0.966, "r²SCAN+rVV10": 0.938, "RPBE": 0.777}, {"member": "Ag(100)", "r²SCAN+rVV10": 0.467, "PBEsol": 0.488, "RPBE": 0.331}, {"member": "Ir(100)", "r²SCAN+rVV10": 0.908, "PBEsol": 0.881, "RPBE": 0.691}, {"member": "Pt(100)", "r²SCAN+rVV10": 1.034, "PBEsol": 1.007, "RPBE": 0.81}, {"member": "Au(100)", "r²SCAN+rVV10": 0.587, "PBEsol": 0.637, "RPBE": 0.413}], "agreement": {"margin": 0.02, "RPBE against r²SCAN+rVV10": {"on_each_member's_sign": {"agree": 8, "disagree": 0}, "on_each_pair's_order": {"agree": 26, "disagree": 0, "too_close_to_tell": 2}, "mean_difference": -0.168, "mean_absolute_difference_as_percent_of_the_mean_size": 24.6, "mean_absolute_difference_in_changes_between_members_as_percent_of_their_mean_size": 14.5}, "PBEsol against r²SCAN+rVV10": {"on_each_member's_sign": {"agree": 7, "disagree": 0}, "on_each_pair's_order": {"agree": 19, "disagree": 0, "too_close_to_tell": 2}, "mean_difference": 0.00371, "mean_absolute_difference_as_percent_of_the_mean_size": 3.5, "mean_absolute_difference_in_changes_between_members_as_percent_of_their_mean_size": 12.3}}}, {"quantity": "barrier for exchange with a surface atom, in eV", "methods_and_checks": ["Plane-wave PAW in the DFT code. Sites and paths were searched on a learned potential that was corrected to each member's first method, and were converged in every semilocal one, while any hybrid's values are single points. In an exchange the adatom takes a surface atom's place, and that atom becomes the adatom. On flat faces, mostly of metals, r²SCAN+rVV10's barriers have a median error of 26% against 87 measurements, which misses our mark of 20%."], "members": [{"member": "Al(100)", "r²SCAN+rVV10": 0.367, "PBEsol": 0.296}, {"member": "Ni(100)", "RPBE": 0.962, "r²SCAN+rVV10": 1.12}, {"member": "Cu(100)", "r²SCAN+rVV10": 0.797, "PBEsol": 0.8, "RPBE": 0.651}, {"member": "Pd(100)", "note": "Its own record lists a doubt.", "PBEsol": 0.801, "r²SCAN+rVV10": 0.755, "RPBE": 0.59}, {"member": "Ag(100)", "r²SCAN+rVV10": 0.54, "PBEsol": 0.567, "RPBE": 0.344}], "agreement": {"margin": 0.02, "PBEsol against r²SCAN+rVV10": {"on_each_member's_sign": {"agree": 4, "disagree": 0}, "on_each_pair's_order": {"agree": 5, "disagree": 0, "too_close_to_tell": 1}, "mean_difference": 0.00125, "mean_absolute_difference_as_percent_of_the_mean_size": 6.0, "mean_absolute_difference_in_changes_between_members_as_percent_of_their_mean_size": 24.9}, "RPBE against r²SCAN+rVV10": {"on_each_member's_sign": {"agree": 4, "disagree": 0}, "on_each_pair's_order": {"agree": 6, "disagree": 0}, "mean_difference": -0.166, "mean_absolute_difference_as_percent_of_the_mean_size": 20.7, "mean_absolute_difference_in_changes_between_members_as_percent_of_their_mean_size": 8.8}}}, {"quantity": "adsorption energy, in eV", "methods_and_checks": ["Plane-wave PAW in the DFT code. Sites and paths were searched on a learned potential that was corrected to each member's first method, and were converged in every semilocal one, while any hybrid's values are single points. An adsorption energy is from the clean slab and the free atom, and is negative where the atom binds. Against 26 measured adsorption energies of metal atoms, nearly all on metals, r²SCAN+rVV10's median error is 26% (0.53 eV; always guessing the measured median gives 15%), and it binds too strongly in 21. That misses our mark of 10%."], "members": [{"member": "Al(100)", "r²SCAN+rVV10": -2.981, "PBEsol": -3.092, "RPBE": -2.439}, {"member": "fcc Co(100)", "note": "Its own record lists a doubt.", "RPBE": -2.923, "r²SCAN+rVV10": -3.546}, {"member": "Ni(100)", "RPBE": -3.263, "r²SCAN+rVV10": -4.134}, {"member": "Cu(100)", "r²SCAN+rVV10": -3.416, "PBEsol": -3.463, "RPBE": -2.573}, {"member": "Pd(100)", "note": "Its own record lists a doubt.", "PBEsol": -5.065, "r²SCAN+rVV10": -4.978, "RPBE": -4.013}, {"member": "Ag(100)", "r²SCAN+rVV10": -2.925, "PBEsol": -3.082, "RPBE": -2.183}, {"member": "Ir(100)", "r²SCAN+rVV10": -5.15, "PBEsol": -5.069, "RPBE": -4.076}, {"member": "Pt(100)", "r²SCAN+rVV10": -5.458, "PBEsol": -5.366, "RPBE": -4.354}, {"member": "Au(100)", "r²SCAN+rVV10": -3.768, "PBEsol": -3.878, "RPBE": -2.9}], "agreement": {"margin": 0.02, "all methods": {"on_each_member's_sign": {"agree": 9, "disagree": 0}, "on_each_pair's_order": {"agree": 33, "disagree": 1, "too_close_to_tell": 2}}, "RPBE against r²SCAN+rVV10": {"on_each_member's_sign": {"agree": 9, "disagree": 0}, "on_each_pair's_order": {"agree": 35, "disagree": 1}, "mean_difference": 0.848, "mean_absolute_difference_as_percent_of_the_mean_size": 21.0, "mean_absolute_difference_in_changes_between_members_as_percent_of_their_mean_size": 20.0}, "PBEsol against r²SCAN+rVV10": {"on_each_member's_sign": {"agree": 7, "disagree": 0}, "on_each_pair's_order": {"agree": 19, "disagree": 0, "too_close_to_tell": 2}, "mean_difference": -0.0484, "mean_absolute_difference_as_percent_of_the_mean_size": 2.4, "mean_absolute_difference_in_changes_between_members_as_percent_of_their_mean_size": 8.8}}}]}